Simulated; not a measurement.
{"formula": "C14H28Li4O20", "space_group": "P-1", "property": "orbital make-up of the electronic states", "method": {"name": "r²SCAN+rVV10, with Löwdin's projections of the states", "program": "our DFT code", "known_error": "In our tests on 61 crystals, our DFT code and VASP agreed within 0.05 eV on a centre and 1 point on a share nine times in ten, but another choice of orbitals often changes a share by 10 to 60% of itself, and typically moves a centre by 0.1 eV, or by 0.3 for an early metal's d and 0.7 for a metal's p."}, "notes": ["Our DFT code projects the states on free atoms' orbitals, made orthogonal by Löwdin's method, and our own script averages over energy, so counts and shares are approximate.", "A shell's centre is the mean energy of the middle 80% of its filled states, over all its element's atoms, and its marks are the means around their 10% and 90% points. Its count includes its share of the bonds, so a formally empty shell has one too.", "What a shell has below the lowest energy that is counted, as in the 2s bands of N, O and F, is left out, so its count can be short.", "Energies are from the valence-band top, and states are counted down to −12 eV. A shell may have gaps between its marks, so its centre is a mean and needn't be a level. Weight in a distant band can pull a mark far out, and the centre too.", "The shares of the highest filled and the lowest empty state are means over any states that are degenerate with them. Those within 0.3 eV can differ, since a flatter band nearby can outweigh that state.", "The rest of the states lies in shells that aren't named, such as most elements' outer s, or in no orbital, as between the atoms. Most metals' empty p shells aren't projected on, so their neighbours' counts and shares take in part of that weight.", "The remaining notes are on the crystal's structure and ground state.", "The gap in r²SCAN+rVV10 is typically 20 to 30% too narrow, by our tests."], "values": {"filled_shells": {"H 1s": {"electrons_per_atom": 0.4, "centre_eV": -6.99, "lower_mark_eV": -8.5, "upper_mark_eV": -4.0}, "C 2p": {"electrons_per_atom": 2.5, "centre_eV": -5.09, "lower_mark_eV": -10.0, "upper_mark_eV": -1.0}, "O 2p": {"electrons_per_atom": 4.9, "centre_eV": -3.91, "lower_mark_eV": -7.9, "upper_mark_eV": -1.3}}, "shares_within_0.3_eV_of_the_valence_band_top_percent": {"C 2p": 77, "O 2p": 22, "the rest": 1}, "shares_within_0.3_eV_of_the_conduction_band_bottom_percent": {"C 2p": 85, "O 2p": 11, "H 1s": 1, "the rest": 3}, "shares_of_the_highest_filled_state_percent": {"C 2p": 77, "O 2p": 21, "the rest": 1}, "shares_of_the_lowest_empty_state_percent": {"C 2p": 84, "O 2p": 12, "H 1s": 1, "the rest": 4}}, "structure": {"cell": {"a": 6.863, "b": 9.447, "c": 9.768, "alpha": 65.63, "beta": 84.7, "gamma": 82.44}, "sites": [["Li", "2i", 0.1155, 0.2393, 0.0496], ["Li", "2i", 0.2689, 0.0046, 0.3571], ["H", "2i", 0.0387, 0.9545, 0.2115], ["H", "2i", 0.1345, 0.1672, 0.5834], ["H", "2i", 0.1677, 0.5531, 0.0555], ["H", "2i", 0.204, 0.6585, 0.8882], ["H", "2i", 0.2107, 0.2591, 0.7819], ["H", "2i", 0.2403, 0.9522, 0.1184], ["H", "2i", 0.245, 0.4125, 0.8028], ["H", "2i", 0.2796, 0.0658, 0.7054], ["H", "2i", 0.307, 0.769, 0.0271], ["H", "2i", 0.4065, 0.5156, 0.237], ["H", "2i", 0.447, 0.6846, 0.3693], ["H", "2i", 0.4166, 0.8756, 0.6731], ["H", "2i", 0.5077, 0.794, 0.078], ["H", "2i", 0.5435, 0.1182, 0.169], ["C", "2i", 0.013, 0.5469, 0.5396], ["C", "2i", 0.1374, 0.4404, 0.3542], ["C", "2i", 0.1521, 0.316, 0.2952], ["C", "2i", 0.1859, 0.6261, 0.5069], ["C", "2i", 0.2508, 0.6957, 0.6056], ["C", "2i", 0.2937, 0.5287, 0.3174], ["C", "2i", 0.3172, 0.6226, 0.3928], ["O", "2i", 0.1303, 0.1795, 0.3913], ["O", "2i", 0.1571, 0.0107, 0.1696], ["O", "2i", 0.1576, 0.6647, 0.985], ["O", "2i", 0.1584, 0.1396, 0.6896], ["O", "2i", 0.1958, 0.3526, 0.1574], ["O", "2i", 0.2537, 0.297, 0.8528], ["O", "2i", 0.2491, 0.6094, 0.7448], ["O", "2i", 0.3155, 0.827, 0.5467], ["O", "2i", 0.3884, 0.8495, 0.024], ["O", "2i", 0.472, 0.9347, 0.7213]], "relaxed_in": "r²SCAN+rVV10", "starting_structure": "a measured one from the Crystallography Open Database"}, "ground_state": {"method": "r²SCAN+rVV10", "program": "our DFT code", "energy_above_hull_meV_per_atom": 72, "magnetic_order": "none"}, "notes_on_the_results": {"notes": ["The remaining notes are on the crystal's structure and ground state.", "Its volume ends 6% smaller than in the measured structure from which it began. The calculation leaves out thermal and zero-point expansion."]}, "run_times": {"this_property": ["Our DFT code, r²SCAN+rVV10 single point with density of states (66 atoms, 36 k-points, 392-point k-mesh for the density of states): 2.8 min on 16 vCPUs (AMD EPYC)."]}}